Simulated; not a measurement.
{"property": "XPS core-level shifts at a defect", "host": "silicon", "formula": "Si", "space_group": "Fd-3m", "defect": "Al on a site of Si next to an interstitial Li", "symbol": "Al_Si–Li_i(0)", "charge": 0, "series": ["Core-level shifts of Al in silicon", "Core-level shifts of Li in silicon", "Core-level shifts of the host's atoms around a guest on a site of Si next to an interstitial Li in silicon"], "method": "Every value is calculated by DFT, and not measured, in the plane-wave PAW program VASP 6.6.1. The cell has 216 sites, on a lattice from r²SCAN in our DFT code, with one mean-value k-point, a cutoff of 320 eV and the PAW files Al_GW, Li_GW and Si_GW. The start is the lowest state of this charge in an earlier search of many sites, shapes and spins, in r²SCAN and HSE06. Its relaxation is in the meta-GGA r²SCAN, as a closed shell. That state's bonds, charges and core levels are used to choose at most three atoms, within 5.5 Å of the defect. On that structure, r²SCAN, the screened hybrid HSE06 and the GGA PBEsol give each one's binding energy as the difference of two total energies (ΔSCF), without and with a whole core hole. Its electron leaves the cell, the valence electrons relax, and the atoms and the other core electrons are held. The hole has no spin, and there is no spin–orbit coupling. Such an energy holds a constant of the PAW file, so only its shift is given, from a reference in the same supercell. Our own code aligns each cell with the perfect one by its far atoms' core levels, and takes out the potential of a charged defect's images, as Kumagai and Oba's point charges (Phys. Rev. B 89, 195205) in the crystal's calculated static permittivity. The warm-ups start from neutral atoms' density, which in a charged cell draws a harmless warning from VASP's mixer (BRMIX).", "definitions": "A positive shift is to a higher binding energy. It's that between two peaks of one sample, with one Fermi level, in the limit of few defects. A defect that moves the Fermi level also moves all the peaks together, which isn't counted. A charged defect's own potential is counted, with no screening by free carriers or by a nearby defect of the other sign. The initial-state part is from the Kohn–Sham core level in the ground state, and the screening part is the rest, which is negative where the electrons screen the hole better than at the reference. The final state is the one that an SCF with a closed shell reached, and there are no satellites, widths or intensities. Few atoms lie beside a dilute defect, so a shift doesn't show that its peak could be seen. A small v is a vacancy.", "lab_check": "This method missed its lab check, whose mark was a mean miss of 25%. On 36 shifts of a host's atom with one or two known bonds changed, r²SCAN's mean miss was 0.63 eV, or 56% of the measured shifts' mean size (59% in HSE06 and 52% in PBEsol). Of the 34 that were measured at 0.3 eV or more, it gave 33 the right sign and 1 almost no shift, but it gave the smaller shift of Si–H in silicon the wrong sign. All are lines of O, C, Si, Ge or As, so no metal's line was checked, and none was measured at a lone defect in a bulk crystal. They are of the same bond at a surface, at an interface or in a film, where its strain, screening and charge differ. Our shift was too large in 13 of the 14 where our defect was charged (mostly O–H), and too small in 15 of the 22 where it was neutral. On 6 shifts between two forms of a guest, mostly in heavily doped or implanted samples, r²SCAN's mean miss was 2.55 eV (89%), with every sign right. Most of that miss is from two shifts in SiO₂ between forms of opposite charge, which it made about 2.5 times too large.", "known_error": "In our tests in r²SCAN, a cell about twice as large moved 35 shifts at 16 charged defects by a mean 0.02 eV (1.5% of their mean size) and at most 0.08, and 12 shifts at 6 neutral ones by a mean 0.04 eV (6%) and at most 0.15, at a deep defect in silicon. A cutoff of 600 eV with harder PAW files for the light elements moved 20 shifts by a mean 0.01 eV (0.7%). Like atoms' core levels in the perfect cells differ by up to 0.04 eV, and mostly by under 0.01, so a shift of under 0.1 eV means little. Searching 61 defects again, with three times the random moves, found a lower state at 7 of their 183 stable charges (4%).", "notes": ["With one k-point, atoms that should be alike beside a deep defect in silicon can differ in their places and shifts, and the most shifted of them is the one given. ", "In our tests on a few gas molecules, the frozen core of this PAW file for Al put two Al 2p shifts a mean 0.15 eV (12%) off all-electron ΔSCF's in PySCF.", "In our tests on a few gas molecules, the frozen core of this PAW file for Si made Si 2p shifts about 10% larger than all-electron ΔSCF's in PySCF with bonds to F or Cl, and about 20% with bonds to O."], "lines": [{"line": "Al 2p", "atom": "Al1", "which": "the defect's own Al", "neighbours_in_r²SCAN": "4 Si at 2.37 to 2.47 Å and 1 Li at 2.44 Å", "against": "the line of Al_Si(-1) in the same crystal", "shift_eV": {"r²SCAN": 0.56, "HSE06": 0.57, "PBEsol": 0.52}, "agreement_between_methods": "The three methods agree on the sign. They span 0.05 eV, or 9% of their mean size.", "parts_in_r²SCAN_eV": {"initial_state": 0.56, "screening": 0.0}, "alignment_and_images_included_in_r²SCAN_eV": 0.22, "reference_sites_in_r²SCAN": [{"neighbours": "4 Si at 2.41 to 2.42 Å"}]}, {"line": "Li 1s", "atom": "Li2", "which": "the defect's own Li", "neighbours_in_r²SCAN": "1 Al at 2.44 Å and 9 Si at 2.48 to 2.78 Å", "against": "the line of Li_i(+1) in the same crystal", "shift_eV": {"r²SCAN": -0.52, "HSE06": -0.52, "PBEsol": -0.48}, "agreement_between_methods": "The three methods agree on the sign. They span 0.04 eV, or 8% of their mean size.", "parts_in_r²SCAN_eV": {"initial_state": -0.51, "screening": -0.01}, "alignment_and_images_included_in_r²SCAN_eV": -0.22, "reference_sites_in_r²SCAN": [{"neighbours": "10 Si at 2.44 to 2.75 Å"}]}, {"line": "Si 2p", "atom": "Si3", "which": "the Si whose bonds the defect changes most, or one of several such, which is on or near a site of its own, 2.4 Å from the nearest part of the defect", "neighbours_in_r²SCAN": "3 Si at 2.34 Å and 1 Al at 2.37 Å", "against": "the line of Si in the perfect crystal", "shift_eV": {"r²SCAN": -0.53, "HSE06": -0.53, "PBEsol": -0.47}, "agreement_between_methods": "The three methods agree on the sign. They span 0.06 eV, or 12% of their mean size.", "parts_in_r²SCAN_eV": {"initial_state": -0.53, "screening": 0.0}, "alignment_and_images_included_in_r²SCAN_eV": 0.0, "reference_sites_in_r²SCAN": [{"neighbours": "4 Si at 2.36 Å"}]}], "structure_in_r²SCAN": {"shape": "One Al lies on a 4-fold site of Si, with 4 Si at 2.37 to 2.47 Å and 1 Li at 2.44 Å. One Li lies between the sites, with 1 Al at 2.44 Å and 9 Si at 2.48 to 2.78 Å. Those two atoms are 2.44 Å apart.", "largest_force_eV_per_Å": 0.01, "triplet_above_the_closed_shell_at_this_structure_and_k_point_eV": 1.07, "nearest_and_most_shifted_atoms": {"columns": "atom, x, y and z (Å from the defect's middle), and initial-state shift (eV; Al 2p, Li 1s and Si 2p) from its own site in the perfect crystal, or for one of the defect's own atoms from its reference", "rows": ["Al1 0.705 -0.704 -0.705 +0.56", "Li2 -0.705 0.704 0.705 -0.51", "Si3 2.073 -2.077 -2.072 -0.53", "Si4 1.999 0.776 0.779 -0.37", "Si5 -0.779 0.776 -1.999 -0.37", "Si6 -0.778 -2.001 0.778 -0.36", "Si7 -2.166 2.165 -0.666 +0.17", "Si8 0.666 2.165 2.166 +0.17", "Si9 -2.167 -0.669 2.167 +0.17", "Si10 -0.750 3.483 0.750 +0.19", "Si11 -0.750 0.747 3.484 +0.18", "Si12 -3.484 0.747 0.751 +0.18", "Si13 3.368 -0.626 -3.368 -0.09", "Si14 3.370 -3.372 -0.624 -0.09", "Si15 0.625 -3.371 -3.369 -0.09", "Si16 3.342 2.119 -0.600 -0.05"]}, "references": {"Al_Si(-1)": "One Al lies on a 4-fold site of Si, with 4 Si at 2.41 to 2.42 Å.", "Li_i(+1)": "One Li lies between the sites, with 10 Si at 2.44 to 2.75 Å."}, "primitive_cell_Å": ["0.0000 2.7221 -2.7221", "-2.7221 -2.7221 0.0000", "0.0000 2.7221 2.7221"], "supercell_matrix": [[-3, -6, -3], [-3, 0, 3], [-3, 0, -3]], "nearest_image_Å": 16.3}, "run_times": ["r²SCAN relaxation in VASP, with core levels and a triplet's single point, 3 runs (216 to 217 atoms): 602 to 819 s each on 16 vCPUs (AMD EPYC).", "r²SCAN relaxation of the perfect cell in VASP, with core levels and Bader charges (216 atoms): 466 s on 16 vCPUs (AMD EPYC).", "r²SCAN single point in VASP, and its Bader charges in critic2 (216 atoms): 447 s on 16 vCPUs (Intel Xeon).", "r²SCAN single points without a core hole and with each, in VASP, from a semilocal warm-up, 4 runs (216 to 217 atoms): 481 to 1,327 s each on 16 vCPUs (AMD EPYC, Intel Xeon).", "HSE06 single point without a core hole, in VASP, from a semilocal warm-up, 4 runs (216 to 217 atoms): 1,251 to 1,414 s each on 16 vCPUs (AMD EPYC).", "HSE06 single point with a core hole, in VASP, from a semilocal warm-up, 6 runs (216 to 217 atoms): 870 to 1,361 s each on 16 vCPUs (AMD EPYC, Intel Xeon).", "PBEsol single points without a core hole and with each, in VASP, from a semilocal warm-up, 4 runs (216 to 217 atoms): 225 to 606 s each on 16 vCPUs (AMD EPYC).", "PBEsol single point without a core hole, in VASP, from a semilocal warm-up (216 atoms): 156 s on 16 vCPUs (AMD EPYC)."]}